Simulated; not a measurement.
{"formula": "InRuSbO6", "space_group": "P4_2nm", "property": "effective masses", "method": {"name": "r²SCAN without spin–orbit coupling or phonons, as the bare bands' conductivity masses, averaged over each edge's carriers at 300 K", "program": "The DFT code and BoltzTraP2 26.3.1"}, "notes": ["A carrier's mass is the harmonic mean over directions.", "The distance to the next band is the least at one k-point, among the states within 0.1 eV of the edge.", "Spin–orbit coupling on its heavy atoms can change the masses markedly.", "The moments are held in their order, which a real crystal may have lost at 300 K. Another order, even of nearly the same energy, can halve or double a heavy mass.", "The remaining notes are on the crystal's structure and ground state.", "The magnetic orders were compared without spin–orbit coupling, which is strong on Ru, and can change which is lowest.", "r²SCAN can choose the wrong magnetic order, or give one to a crystal that really has none."], "caution": "Some of these results are doubtful; see the notes after them.", "values": {"electron_mass_mₑ": 4.1, "electron_masses_by_direction_mₑ": {"in the ab plane": 2.8, "along c": 33}, "electron_density_of_states_mass_mₑ": 9.5, "effective_density_of_conduction_states_at_300_K_per_cm3": 7.3e+20, "distance_to_the_next_conduction_band_of_its_spin_eV": 0.0, "hole_mass_mₑ": 2.8, "hole_masses_by_direction_mₑ": {"in the ab plane": 7.5, "along c": 1.2}, "hole_density_of_states_mass_mₑ": 7.5, "effective_density_of_valence_states_at_300_K_per_cm3": 5.2e+20, "distance_to_the_next_valence_band_of_its_spin_eV": 0.2}, "structure": {"cell": {"a": 4.69, "c": 9.576}, "sites": [["In", "2a", 0, 0, 0], ["Ru", "2a", 0, 0, 0.3346], ["Sb", "2a", 0, 0, 0.6672], ["O", "4c", 0.1827, 0.1827, 0.499], ["O", "4c", 0.1999, 0.1999, 0.1738], ["O", "4c", 0.2029, 0.2029, 0.8236]], "relaxed_in": "r²SCAN", "starting_structure": "a calculated one from the Alexandria database"}, "ground_state": {"method": "r²SCAN", "program": "dft", "energy_above_hull_meV_per_atom": 45, "magnetic_order": "antiferromagnetic"}, "notes_on_the_results": {"notes": ["The gap of these bands, 0.85 eV, is well under HSE06's, 2.34, so their edges may be other states than the real ones, or have other shapes.", "The magnetic cell is twice as large as the crystal's primitive cell. That folds the bands, so the next band can be the same one, brought from another wavevector.", "The remaining notes are on the crystal's structure and ground state.", "Without a U, the gap in r²SCAN of a compound with moments on an open d shell can be several times too narrow."], "on_the_method": {"known_error": "We have no test on magnets or on bands as narrow as its electrons', whose masses depend strongly on the functional, and whose real carriers often hop as small polarons."}}, "run_times": {"this_property": ["r²SCAN single point with band energies, 6 runs (36 atoms, 100 k-points, spin-polarised): from 22 s (bands at 2 k-points) to 5.4 min (bands at 320 k-points) on 16 vCPUs (AMD EPYC), summing to 16 min.", "BoltzTraP2, band interpolation and Boltzmann transport (36 atoms, 12 bands, 368 irreducible k-points): 5 s on 4 vCPUs (Intel Xeon).", "Together these used 4.3 vCPU-hours."]}}